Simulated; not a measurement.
{"formula": "BeGa2I4", "space_group": "Cm", "property": "Bader charges", "method": {"name": "r²SCAN+rVV10, with Bader's analysis of the density", "program": "our DFT code", "known_error": "In our tests on over 100 crystals, our DFT code's and VASP's mean charges of an element differed by 0.01 e in the median, and by about 0.3 e at most, in perchlorates, where our DFT code's match a calculation with all the electrons."}, "notes": ["Sites are numbered by element in the order of the structure's list, and are given only where an element's atoms differ by 0.05 e or more.", "A Bader charge is not an oxidation state: in a salt it's usually smaller, and in an alloy it also counts how the atoms share the space.", "Our own script averages the atoms' charges, and gives any maximum of the density on a bond between two like atoms of a non-metal or metalloid to those atoms.", "The values leave out spin–orbit coupling.", "The remaining notes are on the crystal's structure and ground state.", "The gap of a halide in r²SCAN+rVV10 is typically 25 to 35% too narrow, by our tests."], "caution": "The crystal's structure or ground state is in some doubt; see the notes after the results.", "structure": {"cell": {"a": 9.223, "b": 8.288, "c": 6.713, "beta": 110.69}, "sites": [["Be", "2a", 0, 0, 0], ["Ga", "4b", 0.1426, 0.2834, 0.4412], ["I", "2a", 0.2697, 0, 0.2522], ["I", "2a", 0.8518, 0, 0.2372], ["I", "4b", 0.4582, 0.2507, 0.811]], "relaxed_in": "r²SCAN+rVV10", "starting_structure": "a calculated one from the Alexandria database"}, "values": {"mean_charges_e": {"Be": 1.62, "Ga": 0.57, "I": -0.69}, "charges_of_unlike_sites_e": {"I1": -0.64, "I2": -0.7, "I3": -0.7}, "mean_basin_volumes_Å3": {"Be": 2.7, "Ga": 25.8, "I": 46.1}}, "ground_state": {"method": "r²SCAN+rVV10", "program": "our DFT code", "energy_above_hull_meV_per_atom": 102, "magnetic_order": "none"}, "notes_on_the_results": {"notes": ["The remaining notes are on the crystal's structure and ground state.", "The crystal's relaxation moved far from the starting structure."]}, "run_times": {"this_property": ["Our DFT code, r²SCAN+rVV10 single point with Bader charges (7 atoms, 180 k-points): 53 s on 4 vCPUs (Intel Xeon)."]}}